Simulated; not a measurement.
{"material": "amorphous In₆₂Sn₂₄W₁₄ oxide", "nominal_atomic_percent": {"In": 21.91, "O": 64.66, "Sn": 8.48, "W": 4.95}, "how_its_cells_were_made": "The learned potential PET-MAD-S 1.6 cooled 6 melts of about 100 atoms (starting temperature 3500 to 4400 K) at 78 to 240 K/ps, with its pressure corrected to DFT's, to 45% of their starting temperature, and then to 300 K in a few ps. VASP, in r²SCAN+rVV10 without spin, then relaxed each glass's atoms and volume at 0 K. Springs kept the hot anions from pairing. So fast a quench leaves more disorder than a real glass has, and the composition may really crystallise or unmix.", "cell": "Number 4 of 6. One cell's values scatter about the glass's.", "atoms_in_the_cell": {"In": 22, "O": 66, "Sn": 9, "W": 5}, "structure": {"method": "A learned potential's quench, last relaxed in r²SCAN+rVV10 by our DFT code.", "cubic_cell_side_angstrom": 10.972, "positions_angstrom": {"In": [[10.64, 8.14, 4.37], [4.74, 5.93, 10.15], [0.64, 8.23, 8.1], [8.63, 7.32, 7.74], [2.77, 3.13, 9.51], [10.48, 4.53, 7.73], [1.03, 9.21, 1.12], [5.91, 4.45, 7.45], [2.44, 6.63, 3.16], [2.01, 4.02, 1.6], [7.97, 4.68, 4.87], [9.59, 10.18, 6.38], [1.59, 6.15, 10.17], [8.43, 9.43, 2.62], [7.1, 7.98, 10.94], [4.7, 8.75, 2.06], [6.23, 9.64, 7.85], [10.06, 6.04, 1.73], [10.34, 2.47, 0.87], [6.96, 2.08, 2.23], [3.42, 9.01, 9.68], [2.82, 5.19, 7.0]], "O": [[9.23, 1.21, 2.02], [6.38, 5.76, 0.57], [9.91, 10.3, 4.2], [10.73, 2.43, 7.55], [8.1, 5.49, 2.58], [6.01, 0.29, 6.42], [7.72, 9.02, 6.49], [4.1, 10.76, 2.82], [7.23, 3.39, 6.35], [7.4, 3.34, 0.32], [1.36, 0.2, 2.36], [9.83, 4.4, 0.21], [10.32, 8.29, 2.12], [3.3, 2.51, 2.35], [10.37, 6.5, 8.5], [2.59, 8.5, 2.36], [4.91, 10.44, 9.19], [5.66, 3.97, 2.59], [1.15, 8.21, 10.16], [7.39, 0.16, 3.51], [6.17, 0.74, 0.9], [8.79, 1.06, 6.07], [0.38, 6.26, 3.81], [6.61, 5.4, 9.21], [4.92, 8.11, 0.01], [7.23, 8.19, 8.95], [3.17, 4.73, 0.0], [2.74, 10.23, 0.22], [8.56, 7.85, 4.13], [10.85, 10.59, 10.96], [2.53, 1.61, 4.96], [3.73, 10.16, 5.39], [5.46, 1.91, 4.11], [2.45, 4.55, 3.68], [4.55, 6.51, 2.34], [4.9, 8.24, 6.8], [3.54, 7.16, 4.89], [3.29, 6.97, 9.14], [6.26, 6.02, 4.29], [8.71, 4.12, 8.84], [5.71, 8.96, 4.15], [1.43, 2.36, 0.3], [9.91, 9.88, 8.54], [1.59, 9.04, 4.88], [2.42, 1.93, 7.77], [0.65, 0.14, 6.41], [1.93, 7.04, 6.75], [9.87, 4.85, 5.69], [3.97, 1.82, 10.57], [0.0, 3.88, 2.48], [7.36, 6.2, 6.5], [7.54, 0.27, 8.82], [6.04, 2.44, 8.57], [1.41, 3.91, 6.11], [4.35, 4.23, 5.81], [10.96, 2.25, 4.76], [4.13, 4.51, 8.48], [8.2, 2.95, 3.72], [1.19, 6.05, 1.25], [10.29, 8.23, 6.47], [6.82, 8.15, 1.99], [8.3, 9.84, 0.26], [8.68, 6.5, 10.91], [1.37, 4.61, 8.76], [9.37, 1.57, 10.12], [2.47, 9.27, 7.7]], "Sn": [[6.87, 7.73, 5.18], [2.92, 0.98, 1.14], [5.77, 1.08, 10.0], [9.3, 1.29, 4.05], [7.28, 1.62, 7.22], [0.38, 4.27, 4.41], [3.85, 3.07, 4.25], [5.56, 10.94, 4.48], [2.33, 10.71, 4.02]], "W": [[8.06, 4.75, 10.4], [1.12, 1.85, 6.54], [9.35, 10.77, 10.06], [6.19, 5.65, 2.43], [3.2, 8.44, 6.12]]}}, "density": {"method": "The volume that VASP's r²SCAN+rVV10 gave after the learned potential's quench.", "known_error": "It was 4% from the measured density (root mean square) in 45 oxide glasses and dense films.", "g_per_cm3": 7.0}, "thermal_conductivity": {"method": "Calculated by the harmonic theory of Allen and Feldman, in r²SCAN+rVV10 without spin, by our plane-wave PAW DFT code. That relaxed the cell's atoms again at its volume, to 0.003 eV/Å, and found its force constants by perturbation theory, at 500 eV and Γ. They were interpolated to 4×4×4 wavevectors, with the long-ranged forces of the Born charges. A mode's diffusivity sums its couplings to the others by the heat flux, and we gave that sum's delta function a Gaussian's standard deviation of 1 meV, which is four spacings of the lower half of the modes. The modes have Bose–Einstein statistics, and the structure is frozen at every temperature. Anharmonicity, the long free paths of sound waves, any electrons' heat and a film's interfaces are left out.", "known_error": "It usually reads low, and it failed its check on films. For about 55 bulk oxide glasses at room temperature, it gave a median 0.8 of the measured value, and 0.65 to 1.1 for eight in ten. About a quarter of those were measured as diffusivities, which we multiplied by our own heat capacities. For 19 oxide and nitride films the median was 0.8 too, but that range was 0.5 to 1.6, and it predicted the changes between one laboratory's films no better than assuming none. In–Zn and In–Ga–Zn oxides read 0.45 to 0.75, and no oxide of Hf or Zr could be checked. Other temperatures are nearly unchecked, and the cold values can be much lower still, as Si₃N₄'s was at 100 K.", "at_300_k_w_per_m_k": 0.736, "along_x_y_and_z_at_300_k_w_per_m_k": [0.736, 0.71, 0.763], "by_temperature_w_per_m_k": {"100 K": 0.415, "150 K": 0.543, "200 K": 0.632, "250 K": 0.693, "300 K": 0.736, "400 K": 0.789, "500 K": 0.818, "600 K": 0.835}}, "dielectric_response": {"method": "Perturbation theory in r²SCAN+rVV10 by our DFT code, on a shifted 2×2×2 mesh, with the ions' part from the harmonic modes at Γ. One soft mode can dominate that part in a cell.", "known_error": "These weren't themselves checked against measurements. In 356 oxide cells both constants were a median 2% above those of a method in VASP, whose static constant erred by about 25% against measured oxides. That one was 1.6 to 1.8 times too high for five of nine films with much La or Zr, and only 0.4 to 0.6 of the four highest measured constants, those of Nb₂O₅, SrTa₂O₆, LaLuO₃ and a bismuth borate.", "electronic_dielectric_constant": 4.43, "static_dielectric_constant": 18.8, "mean_born_charges_e": {"In": 3.44, "O": -2.15, "Sn": 4.1, "W": 5.9}}, "notes_on_the_results": {"remarks": ["1 of the 6 melts showed Bragg peaks at first, and ended amorphous only when cooled again, faster."]}, "run_times": ["r²SCAN+rVV10 relaxation, perturbation theory with a field and Allen–Feldman sums in our DFT code (102 atoms): 801 s on 16 vCPUs (AMD EPYC)."]}